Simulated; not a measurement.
{"formula": "AlSb", "space_group": "F-43m", "property": "core-level shift in X-ray photoemission", "of": {"line": "Sb 3d", "reference": "antimony, in space group 166"}, "method": {"name": "r²SCAN without spin–orbit coupling, with a core electron taken out of one atom in a supercell of 32 atoms, and the valence electrons relaxed (ΔSCF). Our own script subtracts the reference crystal's result", "program": "VASP 6.6.1, with our DFT code and pydefect 0.10.1 for a charged supercell's images", "known_error": "In our tests on 31 lines of mostly covalent crystals with a gap and no oxygen or halogen, it missed the measured shifts by 0.3 eV on average, usually too high, and by about 0.9 in diamond, AlN and ZnS, while in ionic oxides most shifts were about 1 eV too high."}, "notes": ["The hole leaves the supercell charged. The screening part includes a correction of +0.21 eV for its periodic images, with the electrons' permittivity of 10.2 that our DFT code gives in r²SCAN.", "Counted from the valence band's top, as the known error's measurements of such crystals are too, a shift tells as much of that top as of the atom's charge. Counted from the Fermi level, as most spectra are, the line would lie higher by up to that top's real distance from the conduction band. The top is r²SCAN's, whose error differs between kinds of state, so a small shift between two crystals with unlike tops may be the functional's.", "If the valence band's top is mainly of the p states of Sb, spin–orbit coupling would raise it, and the shift with it, by tenths of an eV.", "A positive shift is a higher binding energy than the reference's. The initial-state part is from the level's depth in the ground state, and the screening part is positive where the hole is screened less well than in the reference. Satellites, vibrations and surfaces are left out.", "The level's depth is from the crystal's own cell, and the screening part from two runs of the supercell with the same settings, with the hole and without. There the hole's atom is a species of its own, and the others may have softer PAW files.", "The reference was calculated at its measured structure.", "The remaining notes are on the crystal's structure and ground state.", "The gap in r²SCAN+rVV10 is typically 20 to 30% too narrow, by our tests.", "With spin–orbit coupling a gap in r²SCAN+rVV10 is usually too narrow, so it needn't be nearer the real one than the gap without."], "values": {"binding_energy_from_the_valence_band_top_eV": 527.35, "binding_energy_shift_eV": -0.85, "initial_state_part_eV": -1.41, "screening_part_eV": 0.56, "counted_from": "the valence band's top", "reference_counted_from": "the Fermi level"}, "structure": {"cell": {"a": 6.158}, "sites": [["Al", "4a", 0, 0, 0], ["Sb", "4c", 0.25, 0.25, 0.25]], "relaxed_in": "r²SCAN+rVV10", "starting_structure": "a measured one from the Crystallography Open Database"}, "ground_state": {"method": "r²SCAN+rVV10", "program": "our DFT code", "energy_above_hull_meV_per_atom": 0, "magnetic_order": "none"}, "run_times": {"this_property": ["Our DFT code, r²SCAN DFPT permittivity and Born charges with their ground state (2 atoms, 7×7×7 k-mesh, 12×12×12 k-mesh for the density and further k-points of its own for the field's response): 16 s on 4 vCPUs (AMD EPYC).", "pydefect, image-charge correction: 2 s on 4 vCPUs (AMD EPYC).", "Its runs, timed or not, include those on its reference."]}}